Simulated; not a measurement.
{"material": "amorphous SiO₂/largely crystalline HfO₂ with an oxide layer of 75% P and 25% Nb", "family": "dipole layers between amorphous silica and largely crystalline hafnia", "design": {"dopant": "Nb", "codopant": "P", "share": 75}, "added_cations_1e14_per_cm2": {"Nb": 1.81, "P": 5.44}, "method": "Learned potentials made this structure. NEP89 quenched the two films, and PET-MAD relaxed them, and then, with every mass set to 25 u, melted the middle of the stack at 5000 K, held it at 3200 K for 4.5 ps, cooled it to 1400 K in 9 ps and then to 100 K, and relaxed it. r²SCAN at 500 eV (PAW, Γ point, dipole correction) then relaxed it for up to 12 steps, towards 0.12 eV/Å. Atoms tagged 0 stayed where the potentials put them, and those tagged 2 moved as one body. The undoped stacks' and crystalline oxides' values were calculated beforehand in the DFT code, with the same PAW files. A threshold shift is the vacuum step of a blank, which is the same stack with a layer of HfO₂, less this stack's. Each film's order is measured by the strongest Bragg peak of its outermost 12 cations, which is 1 in a perfect crystal. With only that many atoms, even a glass has a sizeable peak by chance. They are mostly atoms that are held during the melt, so either film can be less ordered nearer the layer. A cell counts only if a chain of bonds to oxygen joins the silica to the hafnia. By our own rule, a bond is within 1.25 times the sum of two covalent radii, or 3.1 Å for Ag, Cd, Hg, Tl, Pb, Bi and Po. This test wasn't applied to the blank's cells, or to those of the check against measurements. In trials with P alone, no chain of bonds joined the silica to the hafnia in 3 of 16 cells. The shift of such a cell is that of two separate faces with the oxide between them, and not of a bonded gate stack.", "check_against_measurements": "This method missed its check: for six elements, differences between mean shifts were 0.32 V off, where 0.25 was allowed and predicting no change gives 0.44. That supports a large change's direction, and not its size. The other quantities are unchecked. No measured shift was compared for Nb. No measured shift was compared for P.", "limits": "There is no silicon channel, gate metal or fixed charge, and the layer was put at the interface by hand. The potentials have no explicit long-range electrostatics. PET-MAD's energies favour large dipoles more than r²SCAN's do, so it probably exaggerates differences between layers. The slab's free faces can set its gap. The melt's height is fixed by an assumed volume for each oxide, which the added thickness mostly repeats.", "zero_of_the_shifts": "The blank only adds HfO₂ to HfO₂, which should shift nothing, yet its vacuum step lies 0.26 ± 0.05 V from that of the stack with no layer, for an unknown cause. So the zero of these shifts is unsure by about that much, and those from the blank were mostly more negative than the measured ones.", "threshold_shift_of_all_cells_V": {"mean": -0.595, "standard_error": 0.086, "cells": 114, "mean_from_the_stack_with_no_layer": -0.318}, "r2SCAN": {"vacuum_step_hafnia_less_silica_eV": -1.404, "slab_gap_eV": 3.385, "highest_filled_state_shares": {"O": 0.95, "Si": 0.0, "Hf": 0.05, "P": 0.0, "Nb": 0.0}, "lowest_empty_state_shares": {"O": 0.33, "Si": 0.02, "Hf": 0.01, "P": 0.01, "Nb": 0.64}, "threshold_shift_V": -0.214, "largest_force_left_eV_per_angstrom": 1.359, "dopants": {"Nb": {"effective_coordination_number": 4.5, "oxygen_bond_angstrom": 1.918, "share_of_its_oxygens_on_Si": 0.2, "share_of_its_oxygens_on_Hf": 0.5}, "P": {"effective_coordination_number": 3.97, "oxygen_bond_angstrom": 1.538, "share_of_its_oxygens_on_Si": 0.08, "share_of_its_oxygens_on_Hf": 0.71}}, "strongest_Bragg_peak_of_the_outermost": {"Hf": 1.0, "Si": 0.66}, "fewest_bonds_to_cut_to_part_the_films": 6, "Si_O_Si_bridges": 45, "oxygens_on_one_Si": 6, "O_O_bonds": 0}, "structure_from_the_learned_potentials": {"cell_angstrom": [10.5, 10.5, 30.0], "elements": "O O O O Si O Si O O O O O Si O O Si Si Si O Si Si O O O Si O Si O O Si O O O Si O O O O O Si Si O O Si O O O O O Si Si O O O O O O Si Si O Si O O O Si Si O O Si O O Si O O Hf Hf O O O O O O O O O Hf Hf O Hf O Hf Hf Hf Hf O O Hf O Hf O O O O O O O O Hf Hf O Hf Hf Hf O O O Hf O O O O O O Hf O Hf O O O O O O Hf Hf O O O Hf O O O O Hf Hf O P Nb O P O O O P O Nb O O O O O O P O O O O O O O P O P", "tags": "1011000011011110101110010000111011011111000100010111010000001110010100101121121211222112121112222122121112122222112222212112111112122121111222121111111111111111111111111111", "positions_angstrom": [[4.584, 5.694, 10.582], [8.443, 6.073, 7.697], [4.428, 5.095, 13.242], [5.426, 10.094, 11.76], [9.724, 2.888, 8.178], [2.887, 0.908, 7.883], [4.263, 3.494, 6.85], [10.034, 6.24, 5.687], [0.916, 9.178, 9.93], [0.895, 1.133, 12.233], [4.219, 4.968, 6.184], [8.773, 6.134, 10.421], [3.313, 1.876, 9.153], [4.565, 8.206, 9.958], [9.645, 5.076, 12.751], [7.697, 0.242, 5.708], [0.81, 2.436, 11.201], [8.454, 5.959, 6.064], [7.039, 1.698, 10.956], [0.551, 4.392, 13.249], [3.422, 4.67, 14.434], [3.634, 6.554, 8.045], [2.22, 6.694, 5.881], [9.658, 2.684, 11.255], [1.938, 1.7, 6.796], [7.77, 4.581, 5.473], [6.352, 8.117, 5.968], [4.83, 7.526, 5.823], [5.106, 7.503, 12.411], [5.916, 0.56, 10.55], [7.722, 3.932, 9.679], [3.028, 2.708, 6.094], [8.909, 8.83, 8.919], [8.66, 5.214, 9.109], [8.655, 2.882, 6.991], [9.086, 1.748, 9.143], [2.98, 9.126, 11.769], [1.864, 4.996, 14.062], [1.941, 2.133, 10.064], [8.294, 2.512, 10.337], [7.491, 9.409, 8.351], [9.236, 10.458, 5.264], [0.541, 7.594, 7.782], [1.671, 8.368, 11.143], [6.641, 9.567, 5.235], [3.904, 3.24, 8.443], [10.012, 4.357, 8.813], [6.636, 10.043, 9.546], [6.643, 8.289, 7.55], [3.752, 6.812, 9.668], [5.269, 5.906, 12.078], [0.604, 8.277, 12.335], [7.672, 0.173, 7.342], [8.37, 7.383, 12.667], [0.144, 10.117, 7.549], [0.609, 8.67, 5.38], [5.844, 3.1, 6.68], [0.024, 8.908, 8.63], [0.727, 7.261, 6.181], [7.322, 1.73, 5.156], [8.407, 5.938, 12.017], [1.322, 3.784, 11.936], [2.283, 7.01, 10.404], [1.306, 0.767, 5.624], [0.179, 10.134, 5.919], [4.548, 8.752, 11.517], [0.671, 2.4, 7.597], [6.84, 5.391, 12.127], [3.73, 6.478, 6.448], [7.495, 7.1, 5.422], [4.549, 1.254, 9.992], [7.357, 3.101, 6.062], [9.827, 4.847, 16.962], [4.708, 1.965, 21.247], [7.391, 7.213, 24.416], [8.0, 4.099, 20.762], [0.709, 3.719, 18.739], [8.539, 1.963, 24.844], [6.187, 3.841, 20.083], [8.865, 3.714, 23.031], [8.738, 3.696, 18.954], [1.515, 6.81, 20.064], [3.289, 5.459, 24.842], [0.891, 3.71, 22.838], [0.852, 8.962, 24.797], [5.363, 0.325, 20.683], [9.67, 8.331, 13.72], [8.54, 8.961, 24.844], [2.891, 1.349, 18.408], [6.14, 3.715, 22.831], [3.221, 7.751, 20.07], [10.122, 0.336, 17.085], [10.14, 7.073, 20.426], [7.391, 3.713, 24.418], [3.295, 8.966, 24.84], [6.098, 8.964, 24.785], [4.731, 8.965, 23.311], [10.209, 1.996, 21.184], [9.982, 8.964, 23.322], [3.294, 1.964, 24.84], [4.405, 0.135, 18.872], [3.61, 3.713, 23.023], [9.206, 10.26, 18.865], [5.2, 7.918, 19.048], [4.88, 8.892, 21.267], [3.615, 7.214, 23.031], [10.18, 8.97, 21.184], [4.73, 1.965, 23.311], [7.394, 0.212, 24.417], [0.85, 1.965, 24.799], [9.982, 1.964, 23.323], [2.144, 3.712, 24.421], [0.803, 0.118, 20.628], [8.266, 0.258, 16.278], [8.863, 7.216, 23.026], [6.094, 5.464, 24.788], [2.144, 7.213, 24.422], [6.141, 7.212, 22.829], [0.893, 7.216, 22.837], [1.681, 6.878, 16.728], [3.614, 0.216, 23.024], [10.065, 5.07, 21.142], [6.851, 9.671, 18.129], [2.149, 0.213, 24.422], [2.362, 9.434, 20.675], [6.264, 7.35, 20.677], [0.068, 0.045, 14.904], [2.85, 8.571, 18.206], [3.794, 3.07, 18.372], [0.846, 5.468, 24.789], [4.696, 6.07, 20.871], [8.536, 5.466, 24.841], [4.728, 5.463, 23.313], [1.137, 3.502, 20.733], [6.098, 1.966, 24.784], [7.673, 8.825, 20.306], [9.56, 7.191, 18.601], [4.998, 9.098, 17.356], [7.767, 6.009, 20.669], [8.867, 0.213, 23.031], [0.893, 0.212, 22.842], [6.142, 0.212, 22.831], [10.112, 6.88, 16.705], [9.978, 5.466, 23.317], [2.158, 1.761, 20.279], [3.351, 1.692, 15.43], [1.002, 1.337, 14.075], [8.105, 9.716, 14.009], [9.902, 3.667, 17.934], [3.73, 3.06, 14.77], [9.847, 2.339, 17.164], [5.623, 4.94, 17.671], [4.55, 5.858, 17.12], [1.071, 0.432, 18.512], [4.472, 4.388, 19.503], [5.024, 7.198, 16.604], [4.325, 1.08, 16.386], [10.299, 6.833, 14.73], [6.225, 9.367, 15.69], [2.912, 0.876, 14.168], [2.934, 4.296, 20.555], [7.72, 9.552, 15.484], [0.198, 3.04, 14.167], [7.222, 0.745, 20.022], [3.77, 5.276, 15.892], [3.069, 9.019, 15.935], [0.637, 8.959, 16.855], [1.988, 1.82, 16.199], [8.599, 8.307, 15.918], [2.088, 8.349, 16.866], [3.579, 5.909, 18.354], [7.763, 9.984, 19.294]]}, "structure_after_r2SCAN": {"cell_angstrom": [10.5, 10.5, 30.0], "elements": "O O O O Si O Si O O O O O Si O O Si Si Si O Si Si O O O Si O Si O O Si O O O Si O O O O O Si Si O O Si O O O O O Si Si O O O O O O Si Si O Si O O O Si Si O O Si O O Si O O Hf Hf O O O O O O O O O Hf Hf O Hf O Hf Hf Hf Hf O O Hf O Hf O O O O O O O O Hf Hf O Hf Hf Hf O O O Hf O O O O O O Hf O Hf O O O O O O Hf Hf O O O Hf O O O O Hf Hf O P Nb O P O O O P O Nb O O O O O O P O O O O O O O P O P", "tags": "1011000011011110101110010000111011011111000100010111010000001110010100101121121211222112121112222122121112122222112222212112111112122121111222121111111111111111111111111111", "positions_angstrom": [[4.639, 5.838, 10.564], [8.443, 6.073, 7.697], [4.437, 5.438, 13.269], [5.448, 10.218, 11.743], [9.724, 2.888, 8.178], [2.887, 0.908, 7.883], [4.263, 3.494, 6.85], [10.034, 6.24, 5.687], [0.94, 9.251, 9.888], [0.95, 1.434, 12.392], [4.219, 4.968, 6.184], [8.781, 6.252, 10.328], [3.305, 1.889, 9.158], [4.539, 8.338, 9.893], [9.69, 5.517, 12.684], [7.697, 0.242, 5.708], [0.858, 2.617, 11.248], [8.454, 5.959, 6.064], [7.073, 1.769, 10.965], [0.61, 4.816, 13.079], [3.328, 5.503, 14.439], [3.634, 6.554, 8.045], [2.22, 6.694, 5.881], [9.693, 2.827, 11.257], [1.938, 1.7, 6.796], [7.77, 4.581, 5.473], [6.352, 8.117, 5.968], [4.83, 7.526, 5.823], [5.155, 7.706, 12.347], [5.96, 0.646, 10.524], [7.722, 3.996, 9.688], [3.028, 2.708, 6.094], [8.91, 8.83, 8.919], [8.677, 5.241, 9.096], [8.655, 2.882, 6.991], [9.083, 1.786, 9.175], [2.984, 9.264, 11.715], [1.828, 5.647, 13.801], [1.969, 2.194, 10.109], [8.326, 2.596, 10.361], [7.491, 9.409, 8.351], [9.236, 10.458, 5.264], [0.541, 7.594, 7.782], [1.698, 8.464, 11.107], [6.641, 9.567, 5.235], [3.904, 3.24, 8.443], [10.012, 4.357, 8.813], [6.68, 10.086, 9.556], [6.643, 8.289, 7.55], [3.766, 6.909, 9.645], [5.304, 6.112, 12.055], [0.602, 8.377, 12.258], [7.672, 0.173, 7.342], [8.238, 7.75, 12.356], [0.144, 10.117, 7.549], [0.609, 8.67, 5.38], [5.844, 3.1, 6.68], [0.024, 8.908, 8.63], [0.727, 7.261, 6.181], [7.322, 1.73, 5.156], [8.39, 6.221, 11.916], [1.319, 4.055, 11.808], [2.309, 7.102, 10.396], [1.306, 0.767, 5.624], [0.179, 10.134, 5.919], [4.549, 8.909, 11.448], [0.671, 2.4, 7.597], [6.868, 5.599, 12.107], [3.73, 6.478, 6.448], [7.495, 7.1, 5.422], [4.582, 1.287, 9.941], [7.357, 3.101, 6.062], [9.13, 6.137, 16.956], [4.086, 3.163, 21.156], [6.731, 8.509, 24.33], [7.197, 5.347, 20.704], [-0.014, 5.012, 18.71], [7.879, 3.26, 24.758], [5.404, 5.203, 19.959], [8.205, 5.011, 22.945], [8.015, 5.021, 18.929], [1.27, 8.331, 19.923], [2.628, 6.756, 24.755], [0.231, 5.007, 22.752], [0.192, 10.259, 24.71], [5.002, 1.617, 20.659], [9.469, 8.841, 13.343], [7.88, 10.258, 24.758], [2.384, 2.505, 18.764], [5.48, 5.012, 22.745], [2.826, 9.434, 19.629], [9.61, 1.7, 17.034], [9.939, 8.382, 20.474], [6.731, 5.009, 24.331], [2.634, 10.263, 24.754], [5.438, 10.261, 24.699], [4.07, 10.262, 23.224], [9.5, 3.33, 21.103], [9.322, 10.26, 23.236], [2.634, 3.26, 24.754], [4.036, 1.364, 18.885], [2.95, 5.009, 22.937], [8.772, 11.646, 19.03], [4.862, 9.311, 18.828], [4.208, 10.21, 21.133], [2.955, 8.51, 22.945], [9.601, 10.275, 21.127], [4.07, 3.261, 23.224], [6.734, 1.508, 24.331], [0.19, 3.261, 24.712], [9.322, 3.26, 23.237], [1.484, 5.008, 24.335], [-0.006, 1.517, 20.492], [7.948, 1.154, 16.095], [8.203, 8.513, 22.94], [5.434, 6.76, 24.702], [1.484, 8.509, 24.335], [5.481, 8.508, 22.743], [0.233, 8.512, 22.751], [1.189, 8.29, 16.504], [2.954, 1.512, 22.938], [9.515, 6.462, 21.092], [6.513, 11.246, 18.064], [1.489, 1.509, 24.336], [1.751, 11.041, 20.126], [5.678, 8.686, 20.571], [-0.286, 1.27, 15.129], [2.574, 10.198, 17.563], [3.208, 4.239, 18.372], [0.186, 6.764, 24.703], [4.058, 7.535, 20.551], [7.876, 6.762, 24.754], [4.068, 6.759, 23.226], [0.482, 4.858, 20.679], [5.438, 3.262, 24.698], [6.878, 10.473, 20.39], [9.152, 8.357, 18.736], [4.81, 10.544, 17.181], [7.017, 7.231, 20.742], [8.207, 1.509, 22.945], [0.232, 1.508, 22.755], [5.482, 1.509, 22.745], [9.598, 8.116, 16.812], [9.318, 6.763, 23.23], [1.483, 3.115, 20.467], [3.376, 2.72, 15.601], [1.136, 1.871, 14.223], [8.098, 10.22, 14.019], [9.172, 4.961, 17.914], [3.694, 4.237, 15.443], [9.082, 3.651, 17.125], [5.05, 6.33, 17.445], [4.039, 7.281, 16.84], [0.474, 2.023, 18.469], [3.771, 5.82, 19.257], [4.46, 8.652, 16.39], [4.447, 1.947, 16.31], [9.712, 7.743, 14.804], [5.959, 10.391, 15.444], [3.091, 2.244, 14.15], [2.27, 5.685, 20.359], [7.48, 10.35, 15.44], [0.372, 3.586, 14.136], [6.777, 2.378, 19.942], [3.408, 6.714, 15.513], [1.85, 10.404, 15.165], [0.069, 10.255, 17.052], [2.033, 2.56, 16.356], [7.987, 9.176, 16.305], [1.459, 9.784, 16.506], [2.995, 7.318, 18.024], [7.278, 11.534, 19.334]]}, "notes_on_the_results": {"note": "This is one small cell. Its step scatters from cell to cell by 0.6 to 1.2 V, depending on the layer, so only the mean of many is a prediction. A state's shares are as the DFT code divides it among the atoms, and another division would give other shares. In 30 of the 114 cells in the mean, cutting 3 bonds or fewer would part the two films. The other 84 have a mean shift of −0.62 ± 0.10 V."}, "run_times": ["melt and quench of 2 cells with the learned potential PET-MAD, 64 runs (172 atoms): 2,128 to 6,033 s each on 4 vCPUs (AMD EPYC, Intel Xeon).", "r²SCAN relaxation, 127 runs (172 atoms): 105 to 955 s each on 16 vCPUs (AMD EPYC, Intel Xeon).", "HSE06 single point, 3 runs (172 atoms): 422 to 523 s each on 16 vCPUs (AMD EPYC, Intel Xeon)."]}